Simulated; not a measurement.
{"material": "W on InAlP₂(110)", "family": "semiconductors under one contact", "design": {"semiconductor": "InAlP2", "face": "(110)", "contact": "W"}, "name": "W on InAlP₂(110)", "semiconductor": "InAlP2", "semiconductor_face": "(110)", "contact": "W", "contact_structure": "bcc", "contact_space_group": "Im-3m", "spin": "none, so any magnetic order is left out", "terminating_element": null, "segregated_element": null, "method": "Periodic cells of alternating semiconductor and contact, each with two interfaces and its own orientation of the contact, which takes the strain. The learned potential PET-MAD chose each cell's endings and arrangement. Our DFT code then relaxed all but the semiconductor's middle in r²SCAN (PAW, 480 eV). A barrier joins r²SCAN's Fermi level to the bulk's HSE06 band edges through the electrostatic potential in that middle, with spin–orbit coupling in the valence edge. It and the interface energy are means of the cell's two interfaces. The interface energy is against the bulk semiconductor and the strained contact, whose strain energy is the learned potential's, at the chemical potentials given, which are in the middle of any range that is left free, and against the pure element for any added atoms. That with no reservoir has each cell at the potentials that favour it least, of those that the two crystals allow with the difference between the two mixed elements held as given. A relaxation has settled once its forces are under 0.12 eV/Å and the next step promises under 0.03 eV, or once they are under 0.35 eV/Å and two steps have gained under 0.03 eV.", "check_against_measurements": {"summary": "The calculated electron barriers were compared with 84 published values, for cleanly laid metals and a few silicides on 16 semiconductors, and their difference between two semiconductors under one contact was 0.42 eV off (root mean square), or 0.38 eV without two partly finished cases. Diamond, SiC, GaN and ZnO were then set aside, as their barriers had been 0.6 to 1.2 eV off in separate checks of changing the contact, and on the other eleven it was 0.30 eV off, against 0.58 eV for predicting none, with barriers that were 0.16 eV too low on average, and nearly 0.4 eV on ZnS, ZnTe and CdTe. The difference between two contacts on one III–V crystal was worse than predicting none, and so was that between two nitrides or other such compounds on Si or Ge. On Ge, counting a later comparison, six of the seven contacts that were calculated under 0.35 eV measure 0.49 to 0.60. The ordered alloys, InAs, GaSb, AlSb, AlP, BP, BAs, BeTe, CdSe, the polar faces of CdS, compound contacts on any of these but Si and Ge, hole barriers, interface energies and the effect of changing the face are unchecked.", "properties": {"electron barrier": {"bar": "missed, with an error in a change of 0.42 eV, against a bar of 0.40 and 1.50 for predicting no change, once two partly finished cases are counted", "least_change_taken_as_resolved": "0.45 eV"}}, "failed": {"a barrier's change between two contacts on one III–V crystal": "an error in a change of 0.22 eV, against a bar of 0.40 and 0.17 for predicting no change", "a barrier's change between two nitrides or other such compounds on Si or Ge": "an error in a change of 0.36 eV, against a bar of 0.40 and 0.26 for predicting no change"}}, "notes": ["every interface is clean and at 0 K; the search lets the outer 3 to 4 Å of each crystal mix, which for a reactive metal can take up most or all of the contact, as that may be only 11 Å thick", "the search is short and can miss the lowest arrangement, and the barriers have no image lowering or band bending", "the k-mesh is shifted to leave out the zone's centre, so states at a band's very edge aren't sampled; a negative barrier means that the Fermi level lies in the band, and its size is rough", "VASP supplied the band edges' small steps from the k-mesh to the true extrema, and the spin–orbit shift", "the two mixed elements' chemical potentials differ as the energies of formation of InP and AlP do, or as nearly as the contact allows", "InAlP₂ is an ordered crystal, which stands for the alloy with equal parts"], "caution": "Some of these results are doubtful; see the notes after them.", "electron_barrier_eV": 1.04, "hole_barrier_eV": 1.2, "hse06_band_gap_eV": 2.23, "interface_energy_J_per_m2": 1.61, "interface_energy_with_no_reservoir_J_per_m2": 1.77, "values_are": "means over the cells", "cells_without_a_result": 0, "barrier_standard_error_eV": 0.08, "barrier_standard_error_is": "from the 0.14 eV by which such a contact's cells usually scatter", "chemical_potentials_against_the_elements_eV": {"In": -0.36, "Al": -1.1, "P": -0.36, "W": 0.0}, "cells": [{"contact_face": "(100)", "contact_strains_percent": [3.6, -2.5], "area_angstrom2": 91.3, "formula": "Al24In21P52W72", "electron_barrier_eV": 1.05, "hole_barrier_eV": 1.18, "interface_energy_J_per_m2": 1.48, "rough_electron_barriers_at_the_semiconductors_upper_and_lower_faces_from_the_field_in_its_middle_eV": [0.97, 1.13], "depth_of_the_deepest_atom_whose_bonding_differs_from_the_bulks_angstrom": 3.8, "k_mesh": [4, 2, 1], "largest_force_eV_per_angstrom": 0.053, "relaxation_settled": true, "thickest_mixed_layer_angstrom": 0.0, "contact_atoms": 72, "contact_atoms_over_3.6_angstrom_from_the_semiconductors": 42, "structure_from_the_learned_potential": {"lattice_angstrom": [[4.012, 5.692, 0.0], [-12.035, 5.692, 0.0], [-0.462, -3.477, 35.878]], "species": ["W", "W", "W", "W", "W", "W", "W", "W", "W", "W", "W", "W", "W", "W", "W", "W", "W", "W", "W", "W", "W", "W", "W", "W", "W", "W", "W", "P", "P", "P", "P", "P", "P", "P", "P", "Al", "Al", "Al", "Al", "In", "In", "In", "In", "P", "P", "P", "P", "Al", "P", "Al", "P", "Al", "P", "Al", "P", "In", "In", "In", "In", "P", "P", "P", "P", "Al", "P", "Al", "P", "Al", "P", "Al", "P", "In", "In", "In", "In", "P", "P", "P", "P", "Al", "P", "Al", "P", "Al", "P", "Al", "P", "In", "In", "In", "In", "P", "P", "P", "P", "Al", "P", "Al", "P", "Al", "P", "Al", "P", "P", "P", "In", "P", "P", "In", "In", "In", "P", "Al", "Al", "Al", "P", "P", "Al", "In", "P", "P", "P", "P", "P", "W", "W", "W", "W", "W", "W", "W", "W", "W", "W", "W", "W", "W", "W", "W", "W", "W", "W", "W", "W", "W", "W", "W", "W", "W", "W", "W", "W", "W", "W", "W", "W", "W", "W", "W", "W", "W", "W", "W", "W", "W", "W", "W", "W", "W"], "cartesian_positions_angstrom": [[-4.537, 9.26, -15.455], [-2.302, 2.311, -15.428], [-1.854, 5.473, -15.415], [-4.987, 6.093, -15.432], [-5.438, 2.93, -15.422], [1.284, 4.853, -15.425], [-7.64, 9.905, -15.442], [0.825, 1.686, -15.431], [-8.1, 6.732, -15.43], [-6.333, 7.98, -13.906], [-3.643, 4.197, -13.86], [-6.756, 4.827, -13.875], [-9.45, 8.635, -13.867], [-0.5, 3.625, -13.854], [-9.854, 5.477, -13.878], [3.075, 6.113, -13.853], [-3.233, 7.353, -13.834], [-0.076, 6.738, -13.819], [-4.604, 9.286, -12.345], [-2.267, 2.303, -12.32], [-5.504, 2.884, -12.269], [-7.593, 9.802, -12.3], [-1.875, 5.512, -12.238], [0.874, 1.685, -12.273], [1.357, 4.888, -12.258], [-5.038, 6.084, -12.242], [-8.028, 6.772, -12.115], [-3.654, 4.07, -11.308], [-0.46, 3.55, -11.295], [-6.811, 4.748, -11.217], [-10.004, 5.5, -11.145], [-9.402, 8.651, -11.129], [-6.129, 7.945, -10.967], [1.82, 6.756, -10.193], [-1.815, 7.157, -10.184], [-8.352, 11.031, -10.105], [-3.895, 6.017, -9.87], [-0.125, 5.532, -9.809], [-8.46, 6.224, -9.482], [-6.047, 8.44, -8.227], [-9.862, 8.35, -8.207], [-2.021, 2.753, -8.088], [-1.976, 8.637, -8.009], [-3.949, 4.473, -8.028], [-7.984, 10.103, -7.982], [0.063, 4.197, -7.909], [-8.066, 4.399, -7.99], [-8.024, 5.692, -6.018], [-6.018, 6.986, -6.018], [-4.012, 5.692, -6.018], [-2.006, 6.986, -6.018], [-12.035, 5.692, -6.018], [-10.03, 6.986, -6.018], [0.0, 5.692, -6.018], [-2.006, 1.294, -6.018], [-6.018, 8.538, -4.012], [-6.018, 2.846, -4.012], [2.006, 2.846, -4.012], [-2.006, 2.846, -4.012], [-8.024, 4.398, -4.012], [-4.012, 4.398, -4.012], [-8.024, 10.09, -4.012], [0.0, 4.398, -4.012], [-8.024, 5.692, -2.006], [-6.018, 6.986, -2.006], [-4.012, 5.692, -2.006], [-2.006, 6.986, -2.006], [-12.035, 5.692, -2.006], [-10.03, 6.986, -2.006], [0.0, 5.692, -2.006], [-2.006, 1.294, -2.006], [-6.018, 8.538, 0.0], [-6.018, 2.846, 0.0], [2.006, 2.846, 0.0], [-2.006, 2.846, 0.0], [-8.024, 4.398, 0.0], [-4.012, 4.398, 0.0], [-8.024, 10.09, 0.0], [0.0, 4.398, 0.0], [-8.024, 5.692, 2.006], [-6.018, 6.986, 2.006], [-4.012, 5.692, 2.006], [-2.006, 6.986, 2.006], [-12.035, 5.692, 2.006], [-10.03, 6.986, 2.006], [0.0, 5.692, 2.006], [-2.006, 1.294, 2.006], [-6.018, 8.538, 4.012], [-6.018, 2.846, 4.012], [2.006, 2.846, 4.012], [-2.006, 2.846, 4.012], [-8.024, 4.398, 4.012], [-4.012, 4.398, 4.012], [-8.024, 10.09, 4.012], [0.0, 4.398, 4.012], [-8.024, 5.692, 6.018], [-6.018, 6.986, 6.018], [-4.012, 5.692, 6.018], [-2.006, 6.986, 6.018], [-12.035, 5.692, 6.018], [-10.03, 6.986, 6.018], [0.0, 5.692, 6.018], [-2.006, 1.294, 6.018], [0.037, 4.366, 7.947], [-8.105, 4.236, 7.951], [-2.103, 3.105, 7.802], [-7.952, 10.023, 8.04], [-4.071, 4.582, 8.067], [-1.966, 8.517, 8.019], [-9.978, 8.469, 8.128], [-6.052, 8.29, 8.201], [-1.856, 1.321, 9.492], [0.178, 5.734, 9.846], [-7.92, 11.448, 9.967], [-8.198, 5.344, 10.014], [-6.272, 6.602, 10.341], [-9.912, 6.948, 10.38], [-4.324, 5.286, 10.432], [-1.365, 8.19, 10.69], [-1.953, 5.173, 11.388], [1.22, 4.36, 11.516], [-4.421, 8.946, 11.525], [-7.706, 9.526, 11.544], [-2.261, 1.956, 11.521], [-9.884, 5.21, 12.502], [-6.676, 4.632, 12.51], [-9.521, 8.247, 12.53], [-3.206, 7.007, 12.534], [-6.302, 7.732, 12.529], [-0.072, 6.348, 12.548], [-3.613, 3.787, 12.566], [2.99, 5.722, 12.602], [-0.595, 3.24, 12.69], [-8.086, 6.422, 14.065], [-1.45, 8.314, 14.087], [-4.512, 9.008, 14.089], [-4.968, 5.814, 14.095], [0.791, 1.334, 14.128], [-7.646, 9.574, 14.123], [-1.886, 5.13, 14.174], [1.26, 4.498, 14.191], [-2.345, 1.953, 14.251], [-9.877, 5.156, 15.691], [-6.318, 7.694, 15.686], [-3.208, 7.062, 15.694], [-9.446, 8.302, 15.708], [-6.76, 4.536, 15.687], [-3.666, 3.887, 15.717], [-0.106, 6.405, 15.736], [3.034, 5.768, 15.737], [-0.543, 3.24, 15.76], [-8.103, 6.422, 17.263], [-4.538, 8.954, 17.26], [-4.992, 5.791, 17.266], [0.81, 1.353, 17.292], [-7.656, 9.58, 17.278], [-2.322, 1.982, 17.32], [1.249, 4.511, 17.308], [-1.432, 8.316, 17.276], [-1.88, 5.149, 17.3], [-9.44, 8.319, 18.873], [-9.888, 5.158, 18.864], [-6.326, 7.688, 18.856], [-0.534, 3.254, 18.894], [3.038, 5.786, 18.887], [-3.661, 3.885, 18.877], [-0.095, 6.415, 18.887], [-6.774, 4.522, 18.853], [-3.213, 7.049, 18.862]]}, "structure_relaxed_in_r2scan": {"lattice_angstrom": [[4.012, 5.692, 0.0], [-12.035, 5.692, 0.0], [-0.465, -3.498, 35.86]], "species": ["W", "W", "W", "W", "W", "W", "W", "W", "W", "W", "W", "W", "W", "W", "W", "W", "W", "W", "W", "W", "W", "W", "W", "W", "W", "W", "W", "P", "P", "P", "P", "P", "P", "P", "P", "Al", "Al", "Al", "Al", "In", "In", "In", "In", "P", "P", "P", "P", "Al", "P", "Al", "P", "Al", "P", "Al", "P", "In", "In", "In", "In", "P", "P", "P", "P", "Al", "P", "Al", "P", "Al", "P", "Al", "P", "In", "In", "In", "In", "P", "P", "P", "P", "Al", "P", "Al", "P", "Al", "P", "Al", "P", "In", "In", "In", "In", "P", "P", "P", "P", "Al", "P", "Al", "P", "Al", "P", "Al", "P", "P", "P", "In", "P", "P", "In", "In", "In", "P", "Al", "Al", "Al", "P", "P", "Al", "In", "P", "P", "P", "P", "P", "W", "W", "W", "W", "W", "W", "W", "W", "W", "W", "W", "W", "W", "W", "W", "W", "W", "W", "W", "W", "W", "W", "W", "W", "W", "W", "W", "W", "W", "W", "W", "W", "W", "W", "W", "W", "W", "W", "W", "W", "W", "W", "W", "W", "W"], "cartesian_positions_angstrom": [[-4.522, 9.288, -15.448], [-2.288, 2.329, -15.416], [-1.834, 5.492, -15.407], [-4.968, 6.119, -15.422], [-5.424, 2.956, -15.412], [1.3, 4.87, -15.415], [-7.628, 9.932, -15.432], [0.839, 1.707, -15.417], [-8.088, 6.762, -15.425], [-6.323, 8.019, -13.886], [-3.621, 4.218, -13.85], [-6.739, 4.858, -13.863], [-9.436, 8.668, -13.835], [-0.49, 3.658, -13.824], [-9.832, 5.49, -13.845], [3.085, 6.14, -13.846], [-3.214, 7.378, -13.843], [-0.068, 6.765, -13.816], [-4.6, 9.313, -12.338], [-2.258, 2.308, -12.319], [-5.496, 2.888, -12.268], [-7.58, 9.85, -12.293], [-1.861, 5.55, -12.229], [0.872, 1.714, -12.273], [1.334, 4.934, -12.238], [-5.017, 6.118, -12.251], [-8.028, 6.813, -12.149], [-3.65, 4.097, -11.316], [-0.44, 3.522, -11.24], [-6.805, 4.77, -11.207], [-10.052, 5.6, -11.08], [-9.368, 8.693, -11.102], [-6.099, 7.93, -10.985], [1.781, 6.769, -10.187], [-1.832, 7.188, -10.182], [-8.336, 11.13, -10.094], [-3.913, 6.018, -9.869], [-0.172, 5.524, -9.815], [-8.289, 6.167, -9.523], [-6.106, 8.426, -8.232], [-9.859, 8.346, -8.25], [-2.028, 2.748, -8.085], [-1.975, 8.623, -8.003], [-3.95, 4.458, -8.032], [-8.006, 10.135, -7.987], [0.053, 4.201, -7.907], [-8.085, 4.357, -7.978], [-8.024, 5.692, -6.018], [-6.018, 6.986, -6.018], [-4.012, 5.692, -6.018], [-2.006, 6.986, -6.018], [-12.035, 5.692, -6.018], [-10.03, 6.986, -6.018], [0.0, 5.692, -6.018], [-2.006, 1.294, -6.018], [-6.018, 8.538, -4.012], [-6.018, 2.846, -4.012], [2.006, 2.846, -4.012], [-2.006, 2.846, -4.012], [-8.024, 4.398, -4.012], [-4.012, 4.398, -4.012], [-8.024, 10.09, -4.012], [0.0, 4.398, -4.012], [-8.024, 5.692, -2.006], [-6.018, 6.986, -2.006], [-4.012, 5.692, -2.006], [-2.006, 6.986, -2.006], [-12.035, 5.692, -2.006], [-10.03, 6.986, -2.006], [0.0, 5.692, -2.006], [-2.006, 1.294, -2.006], [-6.018, 8.538, 0.0], [-6.018, 2.846, 0.0], [2.006, 2.846, 0.0], [-2.006, 2.846, 0.0], [-8.024, 4.398, 0.0], [-4.012, 4.398, 0.0], [-8.024, 10.09, 0.0], [0.0, 4.398, 0.0], [-8.024, 5.692, 2.006], [-6.018, 6.986, 2.006], [-4.012, 5.692, 2.006], [-2.006, 6.986, 2.006], [-12.035, 5.692, 2.006], [-10.03, 6.986, 2.006], [0.0, 5.692, 2.006], [-2.006, 1.294, 2.006], [-6.018, 8.538, 4.012], [-6.018, 2.846, 4.012], [2.006, 2.846, 4.012], [-2.006, 2.846, 4.012], [-8.024, 4.398, 4.012], [-4.012, 4.398, 4.012], [-8.024, 10.09, 4.012], [0.0, 4.398, 4.012], [-8.024, 5.692, 6.018], [-6.018, 6.986, 6.018], [-4.012, 5.692, 6.018], [-2.006, 6.986, 6.018], [-12.035, 5.692, 6.018], [-10.03, 6.986, 6.018], [0.0, 5.692, 6.018], [-2.006, 1.294, 6.018], [0.046, 4.374, 7.95], [-8.109, 4.227, 7.952], [-2.094, 3.111, 7.81], [-7.96, 10.022, 8.042], [-4.07, 4.594, 8.07], [-1.956, 8.522, 8.033], [-9.982, 8.454, 8.14], [-6.074, 8.288, 8.191], [-1.872, 1.292, 9.474], [0.136, 5.754, 9.846], [-7.926, 11.433, 9.976], [-8.218, 5.331, 10.023], [-6.283, 6.617, 10.345], [-9.91, 6.957, 10.39], [-4.313, 5.328, 10.419], [-1.346, 8.236, 10.71], [-1.975, 5.234, 11.354], [1.227, 4.376, 11.495], [-4.388, 8.916, 11.506], [-7.686, 9.528, 11.53], [-2.251, 1.951, 11.517], [-9.901, 5.248, 12.508], [-6.69, 4.677, 12.515], [-9.497, 8.266, 12.552], [-3.195, 7.005, 12.57], [-6.291, 7.723, 12.552], [-0.075, 6.371, 12.541], [-3.592, 3.797, 12.579], [2.991, 5.771, 12.598], [-0.581, 3.252, 12.678], [-8.087, 6.435, 14.078], [-1.444, 8.325, 14.081], [-4.503, 9.033, 14.073], [-4.963, 5.824, 14.105], [0.8, 1.354, 14.14], [-7.632, 9.58, 14.114], [-1.87, 5.129, 14.139], [1.262, 4.519, 14.162], [-2.335, 1.975, 14.227], [-9.868, 5.169, 15.696], [-6.307, 7.699, 15.685], [-3.197, 7.062, 15.697], [-9.435, 8.315, 15.706], [-6.746, 4.539, 15.695], [-3.661, 3.897, 15.717], [-0.097, 6.418, 15.732], [3.045, 5.776, 15.732], [-0.531, 3.254, 15.755], [-8.097, 6.431, 17.269], [-4.528, 8.961, 17.252], [-4.982, 5.794, 17.266], [0.818, 1.364, 17.291], [-7.648, 9.59, 17.268], [-2.315, 1.987, 17.304], [1.26, 4.518, 17.295], [-1.423, 8.323, 17.271], [-1.87, 5.149, 17.288], [-9.432, 8.326, 18.866], [-9.88, 5.168, 18.87], [-6.316, 7.697, 18.857], [-0.525, 3.258, 18.883], [3.049, 5.792, 18.888], [-3.647, 3.89, 18.862], [-0.086, 6.417, 18.88], [-6.765, 4.531, 18.857], [-3.203, 7.054, 18.865]]}}, {"contact_face": "(100)", "contact_strains_percent": [3.5, -2.3], "area_angstrom2": 91.3, "formula": "Al28In26P56W72", "electron_barrier_eV": 1.02, "hole_barrier_eV": 1.21, "interface_energy_J_per_m2": 1.68, "rough_electron_barriers_at_the_semiconductors_upper_and_lower_faces_from_the_field_in_its_middle_eV": [1.1, 0.94], "k_mesh": [4, 4, 1], "largest_force_eV_per_angstrom": 0.077, "relaxation_settled": true, "thickest_mixed_layer_angstrom": 0.0, "contact_atoms": 72, "contact_atoms_over_3.6_angstrom_from_the_semiconductors": 38, "structure_from_the_learned_potential": {"lattice_angstrom": [[8.024, 5.692, 0.0], [-8.024, 5.692, 0.0], [2.493, -3.208, 39.381]], "species": ["W", "W", "W", "W", "W", "W", "W", "W", "W", "W", "W", "W", "W", "W", "W", "W", "W", "W", "W", "W", "W", "W", "W", "W", "W", "W", "W", "P", "P", "P", "P", "P", "Al", "Al", "Al", "Al", "In", "In", "In", "In", "P", "P", "P", "P", "P", "Al", "P", "P", "P", "Al", "Al", "Al", "In", "In", "In", "In", "P", "P", "P", "P", "Al", "P", "Al", "P", "Al", "P", "Al", "P", "In", "In", "In", "In", "P", "P", "P", "P", "Al", "P", "Al", "P", "Al", "P", "Al", "P", "In", "In", "In", "In", "P", "P", "P", "P", "Al", "P", "Al", "P", "Al", "P", "Al", "P", "In", "In", "In", "In", "P", "P", "P", "P", "Al", "P", "Al", "P", "Al", "P", "Al", "P", "P", "P", "P", "In", "P", "In", "In", "In", "Al", "Al", "Al", "P", "P", "Al", "In", "In", "P", "P", "P", "P", "P", "W", "W", "W", "W", "W", "W", "W", "W", "W", "W", "W", "W", "W", "W", "W", "W", "W", "W", "W", "W", "W", "W", "W", "W", "W", "W", "W", "W", "W", "W", "W", "W", "W", "W", "W", "W", "W", "W", "W", "W", "W", "W", "W", "W", "W"], "cartesian_positions_angstrom": [[-5.202, 6.146, -18.918], [1.043, 9.308, -18.913], [-2.519, 4.243, -18.912], [1.935, 4.882, -18.91], [6.388, 5.517, -18.907], [-3.421, 8.68, -18.909], [-0.739, 6.773, -18.903], [0.148, 2.351, -18.897], [3.72, 7.41, -18.894], [2.371, 2.682, -17.37], [-1.186, 8.989, -17.373], [-2.077, 2.035, -17.361], [1.486, 7.093, -17.36], [-2.974, 6.46, -17.363], [-4.748, 3.927, -17.329], [-7.436, 5.833, -17.323], [-0.28, 4.556, -17.311], [4.162, 5.208, -17.304], [-5.234, 6.22, -15.816], [-2.484, 4.226, -15.808], [1.047, 9.236, -15.799], [1.948, 4.895, -15.779], [-3.427, 8.637, -15.768], [6.392, 5.51, -15.769], [-0.74, 6.823, -15.754], [0.144, 2.297, -15.724], [3.714, 7.46, -15.722], [-3.0, 6.378, -14.726], [-1.196, 9.035, -14.675], [2.34, 2.692, -14.616], [-2.085, 2.007, -14.567], [1.512, 7.092, -14.526], [-0.246, 4.617, -14.306], [4.165, 5.232, -14.286], [-4.723, 4.153, -14.29], [-7.401, 5.623, -14.185], [1.816, 8.274, -12.056], [-1.863, 8.815, -12.085], [-2.044, 2.68, -12.024], [2.085, 2.943, -12.026], [4.07, 4.544, -11.966], [-4.132, 4.109, -11.963], [-0.062, 4.294, -11.941], [0.207, 10.288, -11.941], [-2.021, 7.009, -10.227], [-4.033, 5.648, -10.131], [-5.955, 7.033, -10.056], [1.956, 6.886, -9.967], [6.054, 6.941, -9.958], [-0.064, 5.653, -10.015], [4.033, 5.711, -9.94], [0.08, 11.427, -9.925], [-2.004, 8.481, -8.089], [2.022, 8.545, -8.029], [2.018, 2.865, -8.015], [-2.021, 2.86, -8.006], [-4.005, 4.431, -8.058], [-0.019, 4.389, -8.005], [0.003, 10.06, -7.995], [4.038, 4.374, -7.99], [-4.012, 5.692, -6.018], [2.006, 6.986, -6.018], [-8.024, 5.692, -6.018], [-2.006, 6.986, -6.018], [0.0, 5.692, -6.018], [6.018, 6.986, -6.018], [4.012, 5.692, -6.018], [-6.018, 6.986, -6.018], [2.006, 8.538, -4.012], [-2.006, 8.538, -4.012], [-2.006, 2.846, -4.012], [2.006, 2.846, -4.012], [-4.012, 4.398, -4.012], [0.0, 10.09, -4.012], [0.0, 4.398, -4.012], [4.012, 4.398, -4.012], [-4.012, 5.692, -2.006], [2.006, 6.986, -2.006], [-8.024, 5.692, -2.006], [-2.006, 6.986, -2.006], [0.0, 5.692, -2.006], [6.018, 6.986, -2.006], [4.012, 5.692, -2.006], [-6.018, 6.986, -2.006], [2.006, 8.538, 0.0], [-2.006, 8.538, 0.0], [-2.006, 2.846, 0.0], [2.006, 2.846, 0.0], [-4.012, 4.398, 0.0], [0.0, 10.09, 0.0], [0.0, 4.398, 0.0], [4.012, 4.398, 0.0], [-4.012, 5.692, 2.006], [2.006, 6.986, 2.006], [-8.024, 5.692, 2.006], [-2.006, 6.986, 2.006], [0.0, 5.692, 2.006], [6.018, 6.986, 2.006], [4.012, 5.692, 2.006], [-6.018, 6.986, 2.006], [2.006, 8.538, 4.012], [-2.006, 8.538, 4.012], [-2.006, 2.846, 4.012], [2.006, 2.846, 4.012], [-4.012, 4.398, 4.012], [0.0, 10.09, 4.012], [0.0, 4.398, 4.012], [4.012, 4.398, 4.012], [-4.012, 5.692, 6.018], [2.006, 6.986, 6.018], [-8.024, 5.692, 6.018], [-2.006, 6.986, 6.018], [0.0, 5.692, 6.018], [6.018, 6.986, 6.018], [4.012, 5.692, 6.018], [-6.018, 6.986, 6.018], [-4.018, 4.237, 7.848], [-0.087, 10.022, 7.91], [4.102, 4.443, 8.032], [1.978, 2.998, 7.992], [-0.058, 4.447, 8.117], [-1.976, 2.71, 8.065], [1.938, 8.422, 8.103], [-2.06, 8.37, 8.174], [-4.003, 5.616, 9.712], [0.682, 11.039, 9.858], [5.071, 5.704, 9.823], [-5.751, 7.062, 9.864], [-2.05, 6.727, 10.39], [-0.363, 5.082, 10.52], [0.98, 7.788, 10.669], [-2.621, 2.862, 10.826], [-1.9, 9.853, 11.447], [-0.195, 1.092, 11.526], [3.458, 6.192, 11.505], [-5.368, 4.721, 11.576], [1.787, 3.603, 11.573], [0.359, 10.197, 12.48], [-5.862, 7.051, 12.485], [-3.102, 5.223, 12.488], [-1.416, 7.694, 12.562], [-0.412, 3.248, 12.601], [1.33, 5.755, 12.624], [3.929, 3.926, 12.653], [5.76, 6.355, 12.663], [3.142, 8.306, 12.666], [-3.606, 7.36, 14.081], [-0.938, 5.485, 14.11], [0.858, 7.998, 14.128], [-2.694, 2.969, 14.144], [-5.353, 4.862, 14.178], [0.002, 1.013, 14.193], [-1.813, 9.87, 14.198], [1.746, 3.555, 14.223], [3.539, 6.084, 14.24], [0.419, 10.198, 15.718], [-3.148, 5.157, 15.718], [-5.821, 7.034, 15.74], [-1.368, 7.673, 15.736], [-0.478, 3.259, 15.74], [1.298, 5.79, 15.745], [3.089, 8.325, 15.753], [3.982, 3.873, 15.758], [5.768, 6.414, 15.764], [3.534, 6.102, 17.325], [-2.702, 2.939, 17.304], [-0.925, 5.469, 17.302], [-1.812, 9.887, 17.321], [-0.031, 1.035, 17.317], [1.751, 3.567, 17.324], [0.86, 7.998, 17.306], [-5.377, 4.831, 17.314], [-3.596, 7.361, 17.302], [3.982, 3.882, 18.902], [5.766, 6.416, 18.908], [-0.476, 3.251, 18.896], [-1.368, 7.68, 18.909], [0.416, 10.209, 18.893], [-5.826, 7.046, 18.907], [1.302, 5.785, 18.896], [3.09, 8.312, 18.905], [-3.152, 5.153, 18.892]]}, "structure_relaxed_in_r2scan": {"lattice_angstrom": [[8.024, 5.692, 0.0], [-8.024, 5.692, 0.0], [2.504, -3.212, 39.346]], "species": ["W", "W", "W", "W", "W", "W", "W", "W", "W", "W", "W", "W", "W", "W", "W", "W", "W", "W", "W", "W", "W", "W", "W", "W", "W", "W", "W", "P", "P", "P", "P", "P", "Al", "Al", "Al", "Al", "In", "In", "In", "In", "P", "P", "P", "P", "P", "Al", "P", "P", "P", "Al", "Al", "Al", "In", "In", "In", "In", "P", "P", "P", "P", "Al", "P", "Al", "P", "Al", "P", "Al", "P", "In", "In", "In", "In", "P", "P", "P", "P", "Al", "P", "Al", "P", "Al", "P", "Al", "P", "In", "In", "In", "In", "P", "P", "P", "P", "Al", "P", "Al", "P", "Al", "P", "Al", "P", "In", "In", "In", "In", "P", "P", "P", "P", "Al", "P", "Al", "P", "Al", "P", "Al", "P", "P", "P", "P", "In", "P", "In", "In", "In", "Al", "Al", "Al", "P", "P", "Al", "In", "In", "P", "P", "P", "P", "P", "W", "W", "W", "W", "W", "W", "W", "W", "W", "W", "W", "W", "W", "W", "W", "W", "W", "W", "W", "W", "W", "W", "W", "W", "W", "W", "W", "W", "W", "W", "W", "W", "W", "W", "W", "W", "W", "W", "W", "W", "W", "W", "W", "W", "W"], "cartesian_positions_angstrom": [[-5.203, 6.146, -18.923], [1.046, 9.311, -18.915], [-2.517, 4.251, -18.926], [1.937, 4.883, -18.922], [6.387, 5.514, -18.922], [-3.42, 8.681, -18.907], [-0.738, 6.772, -18.913], [0.149, 2.352, -18.918], [3.717, 7.412, -18.911], [2.378, 2.683, -17.343], [-1.187, 8.989, -17.356], [-2.074, 2.031, -17.358], [1.481, 7.095, -17.336], [-2.978, 6.474, -17.334], [-4.739, 3.927, -17.324], [-7.437, 5.835, -17.318], [-0.276, 4.559, -17.306], [4.159, 5.2, -17.298], [-5.236, 6.224, -15.822], [-2.486, 4.21, -15.844], [1.065, 9.233, -15.816], [1.94, 4.903, -15.814], [-3.429, 8.61, -15.729], [6.383, 5.534, -15.813], [-0.735, 6.837, -15.762], [0.13, 2.301, -15.773], [3.721, 7.468, -15.771], [-2.958, 6.336, -14.648], [-1.194, 9.066, -14.677], [2.289, 2.682, -14.558], [-2.088, 2.01, -14.499], [1.605, 7.107, -14.445], [-0.251, 4.613, -14.29], [4.145, 5.285, -14.264], [-4.713, 4.152, -14.277], [-7.394, 5.632, -14.198], [1.796, 8.259, -12.012], [-1.879, 8.8, -12.093], [-2.066, 2.668, -11.995], [2.092, 2.982, -11.998], [4.075, 4.582, -11.991], [-4.155, 4.09, -11.97], [-0.09, 4.289, -11.962], [0.195, 10.301, -11.987], [-2.031, 7.006, -10.218], [-4.044, 5.643, -10.143], [-5.965, 7.034, -10.063], [1.946, 6.875, -9.936], [6.053, 6.941, -9.937], [-0.076, 5.649, -10.026], [4.032, 5.718, -9.941], [0.072, 11.42, -9.946], [-2.007, 8.479, -8.094], [2.018, 8.548, -8.022], [2.015, 2.856, -8.023], [-2.021, 2.865, -7.999], [-4.01, 4.429, -8.061], [-0.017, 4.387, -8.008], [-0.0, 10.063, -8.002], [4.033, 4.37, -7.994], [-4.012, 5.692, -6.018], [2.006, 6.986, -6.018], [-8.024, 5.692, -6.018], [-2.006, 6.986, -6.018], [0.0, 5.692, -6.018], [6.018, 6.986, -6.018], [4.012, 5.692, -6.018], [-6.018, 6.986, -6.018], [2.006, 8.538, -4.012], [-2.006, 8.538, -4.012], [-2.006, 2.846, -4.012], [2.006, 2.846, -4.012], [-4.012, 4.398, -4.012], [0.0, 10.09, -4.012], [0.0, 4.398, -4.012], [4.012, 4.398, -4.012], [-4.012, 5.692, -2.006], [2.006, 6.986, -2.006], [-8.024, 5.692, -2.006], [-2.006, 6.986, -2.006], [0.0, 5.692, -2.006], [6.018, 6.986, -2.006], [4.012, 5.692, -2.006], [-6.018, 6.986, -2.006], [2.006, 8.538, 0.0], [-2.006, 8.538, 0.0], [-2.006, 2.846, 0.0], [2.006, 2.846, 0.0], [-4.012, 4.398, 0.0], [0.0, 10.09, 0.0], [0.0, 4.398, 0.0], [4.012, 4.398, 0.0], [-4.012, 5.692, 2.006], [2.006, 6.986, 2.006], [-8.024, 5.692, 2.006], [-2.006, 6.986, 2.006], [0.0, 5.692, 2.006], [6.018, 6.986, 2.006], [4.012, 5.692, 2.006], [-6.018, 6.986, 2.006], [2.006, 8.538, 4.012], [-2.006, 8.538, 4.012], [-2.006, 2.846, 4.012], [2.006, 2.846, 4.012], [-4.012, 4.398, 4.012], [0.0, 10.09, 4.012], [0.0, 4.398, 4.012], [4.012, 4.398, 4.012], [-4.012, 5.692, 6.018], [2.006, 6.986, 6.018], [-8.024, 5.692, 6.018], [-2.006, 6.986, 6.018], [0.0, 5.692, 6.018], [6.018, 6.986, 6.018], [4.012, 5.692, 6.018], [-6.018, 6.986, 6.018], [-4.037, 4.265, 7.86], [-0.107, 9.992, 7.888], [4.114, 4.455, 8.059], [1.991, 2.989, 8.001], [-0.042, 4.441, 8.091], [-1.988, 2.745, 8.065], [1.932, 8.41, 8.13], [-2.082, 8.352, 8.172], [-4.001, 5.631, 9.742], [0.644, 10.961, 9.85], [5.102, 5.68, 9.887], [-5.802, 7.015, 9.856], [-1.978, 6.666, 10.412], [-0.278, 5.04, 10.479], [0.989, 7.739, 10.691], [-2.599, 2.912, 10.804], [-1.888, 9.792, 11.442], [-0.21, 1.089, 11.467], [3.481, 6.238, 11.5], [-5.358, 4.725, 11.594], [1.823, 3.599, 11.514], [0.356, 10.217, 12.46], [-5.854, 7.05, 12.478], [-3.099, 5.256, 12.508], [-1.396, 7.686, 12.602], [-0.392, 3.23, 12.576], [1.347, 5.738, 12.648], [3.946, 3.908, 12.635], [5.768, 6.355, 12.636], [3.142, 8.312, 12.693], [-3.592, 7.36, 14.102], [-0.904, 5.468, 14.111], [0.869, 8.003, 14.108], [-2.68, 2.968, 14.117], [-5.354, 4.87, 14.155], [0.008, 1.019, 14.155], [-1.811, 9.878, 14.166], [1.764, 3.543, 14.18], [3.553, 6.078, 14.196], [0.427, 10.202, 15.699], [-3.129, 5.151, 15.713], [-5.81, 7.038, 15.732], [-1.35, 7.669, 15.728], [-0.464, 3.259, 15.725], [1.313, 5.787, 15.738], [3.098, 8.32, 15.728], [3.99, 3.875, 15.744], [5.784, 6.416, 15.73], [3.548, 6.104, 17.294], [-2.69, 2.939, 17.277], [-0.911, 5.467, 17.29], [-1.802, 9.888, 17.29], [-0.022, 1.034, 17.286], [1.76, 3.569, 17.293], [0.874, 7.997, 17.28], [-5.364, 4.83, 17.286], [-3.584, 7.358, 17.284], [3.992, 3.884, 18.884], [5.777, 6.413, 18.872], [-0.469, 3.25, 18.881], [-1.355, 7.68, 18.88], [0.427, 10.21, 18.864], [-5.812, 7.049, 18.879], [1.316, 5.779, 18.875], [3.101, 8.309, 18.875], [-3.138, 5.148, 18.875]]}}, {"contact_face": "(110)", "contact_strains_percent": [3.7, 3.4], "area_angstrom2": 45.7, "formula": "Al11In13P27W43", "electron_barrier_eV": 1.03, "hole_barrier_eV": 1.2, "interface_energy_J_per_m2": 1.67, "rough_electron_barriers_at_the_semiconductors_upper_and_lower_faces_from_the_field_in_its_middle_eV": [1.16, 0.91], "k_mesh": [6, 4, 1], "largest_force_eV_per_angstrom": 0.103, "relaxation_settled": true, "thickest_mixed_layer_angstrom": 0.4, "contact_atoms": 43, "contact_atoms_over_3.6_angstrom_from_the_semiconductors": 30, "structure_from_the_learned_potential": {"lattice_angstrom": [[0.0, 5.692, 0.0], [-8.024, 0.0, 0.0], [-2.481, 2.176, 40.321]], "species": ["W", "W", "W", "W", "W", "W", "W", "W", "W", "W", "W", "W", "P", "P", "P", "W", "In", "In", "P", "P", "P", "Al", "Al", "In", "In", "P", "P", "Al", "P", "Al", "P", "In", "In", "P", "P", "Al", "P", "Al", "P", "In", "In", "P", "P", "Al", "P", "Al", "P", "In", "In", "P", "P", "Al", "P", "Al", "P", "P", "P", "In", "In", "In", "Al", "P", "P", "P", "W", "W", "W", "W", "W", "W", "W", "W", "W", "W", "W", "W", "W", "W", "W", "W", "W", "W", "W", "W", "W", "W", "W", "W", "W", "W", "W", "W", "W", "W"], "cartesian_positions_angstrom": [[-4.149, 1.528, -17.07], [-1.461, 5.283, -17.05], [-6.836, 3.426, -17.047], [-6.82, 0.573, -17.051], [-4.165, 4.364, -17.047], [-1.487, 2.442, -17.036], [-5.469, 5.388, -14.922], [-0.134, 1.521, -14.908], [-2.833, 3.374, -14.89], [-0.155, 4.299, -14.86], [-5.527, 2.503, -14.868], [-2.827, 0.463, -14.862], [-3.913, 1.815, -13.132], [-1.128, 5.78, -13.123], [-6.294, 4.191, -13.011], [-1.586, 2.346, -12.711], [-6.672, 1.6, -12.401], [-3.622, 4.569, -12.303], [-0.325, 4.186, -11.815], [-1.927, 1.439, -10.238], [-6.046, 1.133, -10.003], [-3.9, 5.765, -9.958], [-0.1, 5.642, -9.836], [-2.015, 2.792, -8.079], [-6.01, 2.846, -8.064], [-3.985, 4.39, -8.024], [-0.023, 4.325, -7.926], [-4.012, 0.0, -6.018], [-6.018, 1.294, -6.018], [-8.024, 0.0, -6.018], [-2.006, 1.294, -6.018], [-6.018, 2.846, -4.012], [-2.006, 2.846, -4.012], [-4.012, 4.398, -4.012], [-8.024, 4.398, -4.012], [-4.012, 0.0, -2.006], [-6.018, 1.294, -2.006], [-8.024, 0.0, -2.006], [-2.006, 1.294, -2.006], [-6.018, 2.846, 0.0], [-2.006, 2.846, 0.0], [-4.012, 4.398, 0.0], [-8.024, 4.398, 0.0], [-4.012, 0.0, 2.006], [-6.018, 1.294, 2.006], [-8.024, 0.0, 2.006], [-2.006, 1.294, 2.006], [-6.018, 2.846, 4.012], [-2.006, 2.846, 4.012], [-4.012, 4.398, 4.012], [-8.024, 4.398, 4.012], [-4.012, 0.0, 6.018], [-6.018, 1.294, 6.018], [-8.024, 0.0, 6.018], [-2.006, 1.294, 6.018], [-8.022, 4.456, 7.931], [-4.062, 4.257, 8.004], [-1.962, 2.852, 8.054], [-6.125, 2.703, 8.17], [-7.426, 0.49, 9.835], [-3.838, 4.655, 10.316], [-4.5, 1.262, 10.524], [-1.706, 2.304, 10.607], [-6.655, 3.606, 10.811], [-2.674, 0.794, 12.256], [0.049, 1.891, 12.289], [-5.396, 5.515, 12.383], [-2.567, 3.738, 12.391], [-5.144, 2.682, 12.387], [0.012, 4.743, 12.439], [-1.264, 2.728, 14.525], [-6.615, 0.873, 14.529], [-3.921, 1.767, 14.534], [-3.973, 4.646, 14.542], [-1.286, 5.625, 14.55], [-6.647, 3.688, 14.551], [-5.298, 5.594, 16.711], [-5.294, 2.746, 16.723], [0.06, 1.798, 16.719], [-2.616, 0.848, 16.711], [0.052, 4.647, 16.713], [-2.622, 3.693, 16.72], [-6.632, 0.846, 18.904], [-6.631, 3.692, 18.903], [-1.284, 2.744, 18.902], [-3.959, 1.793, 18.9], [-1.281, 5.592, 18.903], [-3.956, 4.642, 18.905], [0.053, 1.795, 21.092], [0.053, 4.642, 21.088], [-2.621, 3.69, 21.082], [-5.294, 2.741, 21.092], [-2.625, 0.842, 21.093], [-5.298, 5.593, 21.082]]}, "structure_relaxed_in_r2scan": {"lattice_angstrom": [[0.0, 5.692, 0.0], [-8.024, 0.0, 0.0], [-2.49, 2.136, 40.335]], "species": ["W", "W", "W", "W", "W", "W", "W", "W", "W", "W", "W", "W", "P", "P", "P", "W", "In", "In", "P", "P", "P", "Al", "Al", "In", "In", "P", "P", "Al", "P", "Al", "P", "In", "In", "P", "P", "Al", "P", "Al", "P", "In", "In", "P", "P", "Al", "P", "Al", "P", "In", "In", "P", "P", "Al", "P", "Al", "P", "P", "P", "In", "In", "In", "Al", "P", "P", "P", "W", "W", "W", "W", "W", "W", "W", "W", "W", "W", "W", "W", "W", "W", "W", "W", "W", "W", "W", "W", "W", "W", "W", "W", "W", "W", "W", "W", "W", "W"], "cartesian_positions_angstrom": [[-4.136, 1.555, -17.073], [-1.461, 5.31, -17.056], [-6.829, 3.437, -17.061], [-6.813, 0.592, -17.06], [-4.151, 4.384, -17.055], [-1.474, 2.471, -17.034], [-5.474, 5.391, -14.955], [-0.107, 1.533, -14.925], [-2.831, 3.395, -14.886], [-0.152, 4.317, -14.844], [-5.552, 2.561, -14.86], [-2.832, 0.487, -14.869], [-3.933, 1.782, -13.121], [-1.106, 5.802, -13.162], [-6.268, 4.248, -13.024], [-1.564, 2.369, -12.73], [-6.666, 1.641, -12.368], [-3.598, 4.518, -12.264], [-0.331, 4.192, -11.843], [-1.957, 1.397, -10.267], [-6.067, 1.16, -9.98], [-3.946, 5.754, -9.949], [-0.102, 5.646, -9.838], [-2.023, 2.758, -8.107], [-6.014, 2.86, -8.052], [-3.981, 4.38, -8.011], [-0.044, 4.318, -7.929], [-4.012, 0.0, -6.018], [-6.018, 1.294, -6.018], [-8.024, 0.0, -6.018], [-2.006, 1.294, -6.018], [-6.018, 2.846, -4.012], [-2.006, 2.846, -4.012], [-4.012, 4.398, -4.012], [-8.024, 4.398, -4.012], [-4.012, 0.0, -2.006], [-6.018, 1.294, -2.006], [-8.024, 0.0, -2.006], [-2.006, 1.294, -2.006], [-6.018, 2.846, 0.0], [-2.006, 2.846, 0.0], [-4.012, 4.398, 0.0], [-8.024, 4.398, 0.0], [-4.012, 0.0, 2.006], [-6.018, 1.294, 2.006], [-8.024, 0.0, 2.006], [-2.006, 1.294, 2.006], [-6.018, 2.846, 4.012], [-2.006, 2.846, 4.012], [-4.012, 4.398, 4.012], [-8.024, 4.398, 4.012], [-4.012, 0.0, 6.018], [-6.018, 1.294, 6.018], [-8.024, 0.0, 6.018], [-2.006, 1.294, 6.018], [-8.044, 4.477, 7.945], [-4.047, 4.268, 8.001], [-1.966, 2.83, 8.055], [-6.126, 2.753, 8.138], [-7.39, 0.491, 9.82], [-3.755, 4.653, 10.304], [-4.532, 1.229, 10.544], [-1.729, 2.262, 10.621], [-6.637, 3.532, 10.757], [-2.666, 0.752, 12.298], [0.047, 1.843, 12.31], [-5.396, 5.494, 12.4], [-2.558, 3.709, 12.39], [-5.156, 2.66, 12.393], [0.073, 4.694, 12.42], [-1.262, 2.712, 14.536], [-6.609, 0.849, 14.533], [-3.923, 1.758, 14.543], [-3.965, 4.622, 14.531], [-1.278, 5.596, 14.537], [-6.646, 3.667, 14.551], [-5.295, 5.568, 16.712], [-5.281, 2.734, 16.731], [0.06, 1.776, 16.719], [-2.611, 0.818, 16.721], [0.053, 4.623, 16.717], [-2.612, 3.676, 16.725], [-6.628, 0.825, 18.911], [-6.628, 3.67, 18.91], [-1.28, 2.729, 18.906], [-3.957, 1.773, 18.9], [-1.275, 5.581, 18.905], [-3.949, 4.629, 18.921], [0.059, 1.784, 21.094], [0.06, 4.629, 21.098], [-2.621, 3.675, 21.077], [-5.29, 2.728, 21.096], [-2.616, 0.835, 21.104], [-5.298, 5.575, 21.078]]}}], "notes_on_the_results": {"notes": ["in cells 1 and 3 the two interfaces together are rich in the semiconductor's anions, as the search could choose among a face's endings and add atoms; a real contact with fewer to draw on could have another barrier", "the search could add or remove atoms at the chemical potentials given, as if from a reservoir, and the interface energy includes what that gained; had the two crystals been their only source, with pure elements left over or the alloy's proportions shifted, the same cells would give 1.77 J/m², or less if those elements reacted in turn"]}, "run_times": ["structure search with the learned potential PET-MAD, 5 runs (94 to 193 atoms): 279 to 766 s each on 16 vCPUs (AMD EPYC, Intel Xeon).", "r²SCAN relaxation in our DFT code, 3 runs (94 to 182 atoms): 89 to 415 s each on 16 vCPUs (AMD EPYC, Intel Xeon).", "r²SCAN single point in our DFT code (169 atoms): 1,358 s on 16 vCPUs (Intel Xeon).", "r²SCAN single point in our DFT code (182 atoms): 308 s on 60 vCPUs (AMD EPYC).", "r²SCAN single point in our DFT code (94 atoms): 167 s on 16 vCPUs (Intel Xeon)."]}